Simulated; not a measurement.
{"formula": "Ti11Pt4Zn9", "space_group": "Cmmm", "property": "relaxed structure and formation energy", "method": {"name": "r²SCAN", "program": "dft", "known_error": "On alloys and other crystals with few anions or none in our tests, it missed measured formation enthalpies by 0.05 eV per atom and volumes by 1.5% on average. Its competing phases and elements may have used any of our builds. Put on one zero, their energies agreed within 0.13 meV per atom in nine of ten, but about one magnetic run in fifty ended in another state."}, "notes": ["DFT took every step of the relaxation. No distortion of lower symmetry was looked for, except any that an order of spins or orbitals brings, so the crystal may be unstable against one.", "The values with spin–orbit coupling rest on a further run, with no atom moved and the spins started along c. All the others leave it out.", "The hull is built from a list of measured and predicted phases of these elements, in the same method. Most of those were relaxed by a learned potential and then loosely by DFT, which in a few left the potential's cell as it was.", "In our tests the cohesive energies of 22 transition metals missed by 0.4 eV per atom on average, and a compound carries its elements' errors in proportion.", "The states at the Fermi level are averaged over about 0.1 eV.", "A label such as Ti1 counts that element's sites, in the structure's order.", "The formation energy is relative to ω-Ti (lower in r²SCAN than its usual form), fcc Pt and hcp Zn.", "Our list of phases has no other structure of this formula, so none was compared.", "r²SCAN can give a metal moments that are too large, or that the real one lacks, and can choose the wrong order."], "caution": "Some of these results are doubtful; see the notes after them.", "structure": {"cell": {"a": 12.933, "b": 19.657, "c": 2.968}, "sites": [["Ti", "2a", 0, 0, 0], ["Ti", "4g", 0.2801, 0, 0], ["Ti", "4i", 0, 0.1614, 0], ["Ti", "4i", 0, 0.3629, 0], ["Ti", "8p", 0.2269, 0.1783, 0], ["Pt", "8q", 0.1558, 0.4, 0.5], ["Zn", "2c", 0.5, 0, 0.5], ["Zn", "8q", 0.1036, 0.2632, 0.5], ["Zn", "8q", 0.1346, 0.074, 0.5]], "relaxed_in": "r²SCAN", "before_relaxation": {"source": "a calculated one from the Alexandria database", "space_group": "Cmmm", "cell": {"a": 12.761, "b": 19.592, "c": 3.061}, "sites": [["Ti", "2a", 0, 0, 0], ["Ti", "4g", 0.2662, 0, 0], ["Ti", "4i", 0, 0.1675, 0], ["Ti", "4i", 0, 0.3602, 0], ["Ti", "8p", 0.2306, 0.1772, 0], ["Pt", "8q", 0.1575, 0.4017, 0.5], ["Zn", "2c", 0.5, 0, 0.5], ["Zn", "8q", 0.1066, 0.263, 0.5], ["Zn", "8q", 0.1266, 0.0793, 0.5]]}}, "values": {"formation_energy_eV_per_atom": -0.489, "energy_above_hull_meV_per_atom": 59, "cohesive_energy_eV_per_atom": 4.13, "band_gap_eV": 0.0, "states_at_fermi_level_per_eV_per_atom": 0.45, "unenhanced_sommerfeld_coefficient_mJ_per_K2_per_mol_of_atoms": 1.06, "density_g_per_cm3": 8.34, "volume_Å3_per_atom": 15.72, "magnetic_order": "antiferromagnetic", "kind_of_order_is_decided_in_this_method": false, "net_moment_μB_per_formula_unit": 0.0, "formation_energy_with_spin_orbit_eV_per_atom": -0.488, "band_gap_with_spin_orbit_eV": 0.0, "states_at_fermi_level_with_spin_orbit_per_eV_per_atom": 0.44, "dimensions_of_bonding": 3, "is_polar": false, "nearest_neighbours_Å": {"Ti–Pt": 2.6, "Zn–Zn": 2.68, "Ti–Zn": 2.71, "Pt–Zn": 2.76}, "neighbours": {"Ti1": "8 Zn at 2.71 Å and 4 Ti (2 at 2.97 and 2 at 3.17 Å)", "Ti2": "4 Pt at 2.60 Å, 6 Zn (4 at 2.80 and 2 at 3.21 Å) and 2 Ti at 2.97 Å", "Ti3": "8 Zn (4 at 2.83 and 4 at 2.86 Å) and 5 Ti (2 at 2.95, 2 at 2.97 and 1 at 3.17 Å)", "Ti4": "4 Pt at 2.61 Å, 6 Zn (4 at 2.80 and 2 at 3.08 Å) and 2 Ti at 2.97 Å", "Ti5": "2 Pt at 2.62 Å, 6 Zn (2 at 2.74, 2 at 2.80 and 2 at 2.89 Å) and 4 Ti (1 at 2.88, 1 at 2.95 and 2 at 2.97 Å) [anticuboctahedron]", "Pt": "6 Ti (2 at 2.60, 2 at 2.61 and 2 at 2.62 Å), 3 Zn (1 at 2.76, 1 at 2.77 and 1 at 2.82 Å) and 2 Pt at 2.97 Å", "Zn1": "4 Pt at 2.82 Å, 2 Zn at 2.97 Å and 8 Ti (4 at 3.08 and 4 at 3.21 Å)", "Zn2": "3 Zn (1 at 2.68 and 2 at 2.97 Å), 8 Ti at 2.74 to 2.89 Å and 1 Pt at 2.77 Å [anticuboctahedron]", "Zn3": "8 Ti (2 at 2.71, 4 at 2.80 and 2 at 2.86 Å), 1 Pt at 2.76 Å and 3 Zn (1 at 2.91 and 2 at 2.97 Å) [anticuboctahedron]"}, "lowest_mixture_of_other_formulas": [{"formula": "TiZn2", "space_group": "P6_3/mmc", "share_of_atoms": 0.425, "formation_energy_eV_per_atom": -0.29, "structure_is_from": "the Materials Project"}, {"formula": "Ti3Pt", "space_group": "Pm-3n", "share_of_atoms": 0.3, "formation_energy_eV_per_atom": -0.694, "structure_is_from": "the Materials Project"}, {"formula": "TiPtZn", "space_group": "Cmcm", "share_of_atoms": 0.275, "formation_energy_eV_per_atom": -0.786, "structure_is_by_analogy": true}], "energy_above_that_mixture_meV_per_atom": 59}, "notes_on_the_results": {"notes": ["Started from a learned potential's guess instead, DFT ends with 16 of the 24 atoms over 0.15 Å from the places that are given, by up to 0.44 Å for Ti, in a cell that is strained by up to 4%, and with other spins. That is 6 meV lower for all 24 atoms together, though on another k-mesh.", "The magnetic order is undecided, since the lowest states are too close to rank with confidence."]}, "run_times": {"relaxation_and_ground_state": ["The learned potential PET-MAD, first guess at the structure, which DFT may not use (24 atoms): 11 s on 4 vCPUs (AMD EPYC).", "r²SCAN single point, 2 runs (24 atoms, spin-polarised): 63 s (24 k-points) and 79 s (32 k-points) on 4 vCPUs (Intel Xeon).", "r²SCAN single point, 110 runs: from 11 s (24 atoms, 126 k-points, spin-polarised, light settings) to 5.0 min (96 atoms, 32 k-points, spin-polarised, light settings) on 16 vCPUs, summing to 1.9 h.", "r²SCAN relaxation, with its SCF unconverged (24 atoms, 117 k-points, spin-polarised, 3 steps): 3.3 min on 16 vCPUs (AMD EPYC).", "r²SCAN relaxation (24 atoms, 117 k-points, spin-polarised, 8 steps): 77 min on 16 vCPUs (Intel Xeon).", "r²SCAN relaxation, 7 runs (spin-polarised): from 19 s (24 atoms, 48 k-points, 6 steps) to 6.8 min (24 atoms, 126 k-points, 7 steps) on 16 vCPUs, summing to 17 min.", "r²SCAN single point, 5 runs (spin-polarised, light settings): from 77 s (24 atoms, 112 k-points) to 4.5 min (48 atoms, 64 k-points) on 16 vCPUs (Intel Xeon), summing to 14 min.", "r²SCAN single point with band energies (48 atoms, 120 k-points, bands at 94 k-points, spin-polarised): 4.2 min on 16 vCPUs (Intel Xeon).", "r²SCAN single point with density of states (48 atoms, 42 k-points, 336-point k-mesh for the density of states, spin-polarised): 2.5 min on 16 vCPUs (Intel Xeon).", "r²SCAN+SOC single point with density of states (48 atoms, 42 k-points, 336-point k-mesh for the density of states): 15 min on 16 vCPUs (Intel Xeon).", "Together these used 66 vCPU-hours."]}}